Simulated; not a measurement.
{"formula": "BaMg2Zn3", "space_group": "Cmcm", "property": "Bader charges", "method": {"name": "r²SCAN, with Bader's analysis of the density", "program": "our DFT code", "known_error": "In our tests on over 100 crystals, our DFT code's and VASP's mean charges of an element differed by 0.01 e in the median, and by about 0.3 e at most, in perchlorates, where our DFT code's match a calculation with all the electrons."}, "notes": ["Sites are numbered by element in the order of the structure's list, and are given only where an element's atoms differ by 0.05 e or more.", "A Bader charge is not an oxidation state: in a salt it's usually smaller, and in an alloy it also counts how the atoms share the space.", "Our own script averages the atoms' charges, and gives any maximum of the density on a bond between two like atoms of a non-metal or metalloid to those atoms.", "Electrons between the atoms, as in an electride, count as an atom's unless the density has a maximum there."], "structure": {"cell": {"a": 11.026, "b": 8.617, "c": 5.995}, "sites": [["Ba", "4c", 0, 0.177, 0.25], ["Mg", "8e", 0.2994, 0, 0], ["Zn", "4c", 0, 0.5992, 0.25], ["Zn", "8g", 0.1773, 0.7817, 0.25]], "relaxed_in": "r²SCAN", "starting_structure": "a calculated one from the Open Quantum Materials Database"}, "values": {"mean_charges_e": {"Ba": 1.21, "Mg": 1.39, "Zn": -1.33}, "charges_of_unlike_sites_e": {"Zn1": -1.23, "Zn2": -1.38}, "mean_basin_volumes_Å3": {"Ba": 30.3, "Mg": 8.3, "Zn": 31.8}}, "ground_state": {"method": "r²SCAN", "program": "our DFT code", "energy_above_hull_meV_per_atom": 11, "magnetic_order": "none"}, "run_times": {"this_property": ["Our DFT code, r²SCAN single point with Bader charges (12 atoms, 336 k-points): 16 s on 16 vCPUs (AMD EPYC)."]}}